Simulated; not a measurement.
{"formula": "RbCdNiCl6", "space_group": "C2", "property": "refractive index and optical absorption", "method": {"name": "r²SCAN+U+rVV10 by independent particles, moved to HSE06's gap, without excitons, local fields, phonons or spin–orbit coupling", "program": "dft", "known_error": "We have no test on magnets, and in our tests on 54 other crystals with direct gaps over 1.2 eV, it missed the refractive index measured below the gap by 3% on average."}, "notes": ["HSE06 can hold up moments and open a false gap in a compound that is really a metal, as many with one d electron or a mixed valence are.", "The onsets share the error of HSE06's gap. In our tests on 44 magnetic insulators of 3d metals, HSE06 missed the measured gap, mostly an edge of absorption, by 0.7 eV on average, and was usually too wide.", "The remaining notes are on the crystal's structure and ground state.", "In our tests on five chlorides and bromides, the gap in r²SCAN with a U was up to 1.5 eV too narrow.", "r²SCAN+U+rVV10 can choose the wrong magnetic order, or give one to a crystal that really has none."], "caution": "Some of these results are doubtful; see the notes after them.", "values": {"refractive_index_at_long_wavelengths": 1.96, "electronic_permittivity": 3.86, "refractive_index_at_589_nm": 1.73, "refractive_index_at_589_nm_by_polarisation": {"at 25° from a": 1.56, "along b": 1.99, "at 22° from c": 1.76}, "birefringence_at_long_wavelengths": 0.41, "birefringence_at_589_nm": 0.431, "abbe_number": null, "onset_of_direct_absorption_at_1_per_μm_eV": 1.57, "onset_above_band_gap_eV": 0.0, "onset_of_direct_absorption_at_10_per_μm_eV": 1.72, "direct_absorption_at_589_nm_per_μm": 14, "efficiency_of_an_ideal_solar_cell_0.5_μm_thick_by_direct_absorption_percent": 30.5}, "structure": {"cell": {"a": 6.699, "b": 10.595, "c": 7.204, "beta": 93.59}, "sites": [["Rb", "2a", 0, 0, 0], ["Cd", "2b", 0, 0.6788, 0.5], ["Ni", "2b", 0, 0.3254, 0.5], ["Cl", "4c", 0.1425, 0.4767, 0.6821], ["Cl", "4c", 0.1655, 0.1806, 0.6809], ["Cl", "4c", 0.2195, 0.8161, 0.715]], "relaxed_in": "r²SCAN+U+rVV10 (U = 2.4 eV on Ni)", "starting_structure": "a calculated one from the Alexandria database"}, "ground_state": {"method": "r²SCAN+U+rVV10", "program": "dft", "energy_above_hull_meV_per_atom": 120, "magnetic_order": "antiferromagnetic", "kind_of_order_is_decided_in_this_method": false}, "notes_on_the_results": {"notes": ["Every transition is moved up by 0.99 eV, which makes the least direct gap 1.57 eV, as in HSE06. That is also its band gap.", "The transition across r²SCAN+U+rVV10's least direct gap is forbidden or nearly so: its Kane energy 2|p|²/m is under 0.01 eV. No transition at that point up to 3.0 eV higher has a mean Kane energy of 1 eV.", "The polarisations' onsets lie close together: their spread, from where one reaches 1 per μm to where all do, is 0.05 eV.", "Up to 9 eV, the mean ε₂, smoothed by 0.1 eV, has 6 peaks, of which the lowest in energy and the most prominent are 3.0 at 2.0 eV, 3.4 at 4.1 eV, 1.4 at 6.3 eV and 2.2 at 8.2 eV.", "Light of 589 nm lies above the direct gap, so the index there is the real part of a complex one, which we haven't tested and which can change fast with the wavelength. The mean index doesn't rise from 656 nm to 486, where it is 2.40 and 1.89, so it has no Abbe number.", "Sunlight (AM1.5G) offers 26.6 mA/cm² above the band gap of 1.57 eV, of which a film 500 nm thick on a mirror, with no reflection at its front, absorbs 26.1. With only the radiative loss of a perfect absorber with that gap, a film's efficiency would be 30.5%. That is as uncertain as the absorption near the edge.", "The shift exceeds the gap that it corrects, so the strength of the absorption near the edge is uncertain. Where that absorption is strong, the index is uncertain too, even at long wavelengths. In a magnet one shift for all transitions is crude, and those within an ion's own shell, which colour many such crystals, are missing.", "The remaining notes are on the crystal's structure and ground state.", "The magnetic order is undecided, since the lowest states are too close to rank with confidence.", "The gap depends on the order: in r²SCAN+U+rVV10 and on the same k-points, another state, with a net moment of 1.0 μB per formula unit, has a gap that is 0.05 eV narrower."]}, "run_times": {"this_property": ["HSE06 single point with band energies (18 atoms, 18 k-points, bands at 6 k-points, spin-polarised): 2.6 min on 16 vCPUs (Intel Xeon).", "r²SCAN+U+rVV10 single point with independent-particle optics (18 atoms, 96 k-points, 190 bands, k·p interpolation between the k-points, spin-polarised): 3.9 min on 16 vCPUs (Intel Xeon).", "r²SCAN+U+rVV10 single point with independent-particle optics (18 atoms, 96 k-points, 1 k-point for the optics, 38 empty bands, spin-polarised): 2.1 min on 16 vCPUs (Intel Xeon).", "Together these used 2.3 vCPU-hours."]}}